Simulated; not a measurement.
{"formula": "Ti5Fe4Zn", "space_group": "P4/mmm", "property": "relaxed structure and formation energy", "method": {"name": "r²SCAN", "program": "dft", "known_error": "On magnetic metals in our tests, it missed measured formation enthalpies by 0.08 eV per atom and volumes by 2% on average. Its competing phases and elements may have used any of our builds. Put on one zero, their energies agreed within 0.13 meV per atom in nine of ten, but about one magnetic run in fifty ended in another state."}, "notes": ["A learned potential took the relaxation's first steps, and DFT finished it. No distortion of lower symmetry was looked for, except any that an order of spins or orbitals brings, so the crystal may be unstable against one.", "The hull is built from a list of measured and predicted phases of these elements, in the same method. Most of those were relaxed by a learned potential and then loosely by DFT, which in a few left the potential's cell as it was.", "In our tests the cohesive energies of 22 transition metals missed by 0.4 eV per atom on average, and a compound carries its elements' errors in proportion.", "The states at the Fermi level are averaged over about 0.1 eV.", "A label such as Ti1 counts that element's sites, in the structure's order.", "The formation energy is relative to ω-Ti (lower in r²SCAN than its usual form), ferromagnetic bcc Fe and hcp Zn.", "Our list of phases has no other structure of this formula, so none was compared.", "r²SCAN puts the magnetic metals Cr, Fe and Co too low in energy beside many of their compounds, so one that has been made can seem unstable, most of all where that element is among its competing phases. In our tests, the formation energies of CoSb, Co₂P, Zr₂Co, HfCo₂, FeGe, FeSi and Cr₃Si lay about 0.1 to 0.2 eV per atom above measured ones, but those of Pt's alloys with Cr or Fe (CrPt₃, FePt, FePt₃ and Fe₃Pt) lay about as far below.", "r²SCAN can give a metal moments that are too large, or that the real one lacks, and can choose the wrong order."], "caution": "Some of these results are doubtful; see the notes after them.", "structure": {"cell": {"a": 2.973, "c": 15.136}, "sites": [["Ti", "1a", 0, 0, 0], ["Ti", "2g", 0, 0, 0.1934], ["Ti", "2g", 0, 0, 0.3863], ["Fe", "2h", 0.5, 0.5, 0.0964], ["Fe", "2h", 0.5, 0.5, 0.2922], ["Zn", "1d", 0.5, 0.5, 0.5]], "relaxed_in": "r²SCAN", "before_relaxation": {"source": "a calculated one from the Alexandria database", "space_group": "P4/mmm", "cell": {"a": 2.961, "c": 15.28}, "sites": [["Ti", "1a", 0, 0, 0], ["Ti", "2g", 0, 0, 0.1931], ["Ti", "2g", 0, 0, 0.3863], ["Fe", "2h", 0.5, 0.5, 0.0966], ["Fe", "2h", 0.5, 0.5, 0.2907], ["Zn", "1d", 0.5, 0.5, 0.5]]}}, "values": {"formation_energy_eV_per_atom": -0.218, "energy_above_hull_meV_per_atom": 17, "cohesive_energy_eV_per_atom": 4.57, "band_gap_eV": 0.0, "states_at_fermi_level_per_eV_per_atom": 0.35, "unenhanced_sommerfeld_coefficient_mJ_per_K2_per_mol_of_atoms": 0.82, "density_g_per_cm3": 6.56, "volume_Å3_per_atom": 13.38, "magnetic_order": "antiferromagnetic", "kind_of_order_is_decided_in_this_method": true, "net_moment_μB_per_formula_unit": 0.0, "dimensions_of_bonding": 3, "is_polar": false, "nearest_neighbours_Å": {"Ti–Fe": 2.54, "Ti–Zn": 2.72}, "neighbours": {"Ti1": "8 Fe at 2.56 Å and 6 Ti (2 at 2.93 and 4 at 2.97 Å)", "Ti2": "8 Fe (4 at 2.56 and 4 at 2.58 Å) and 6 Ti (1 at 2.92, 1 at 2.93 and 4 at 2.97 Å)", "Ti3": "4 Fe at 2.54 Å, 4 Zn at 2.72 Å and 6 Ti (1 at 2.92, 4 at 2.97 and 1 at 3.44 Å)", "Fe1": "8 Ti at 2.56 Å and 6 Fe (1 at 2.92, 1 at 2.96 and 4 at 2.97 Å)", "Fe2": "8 Ti (4 at 2.54 and 4 at 2.58 Å) and 5 Fe (1 at 2.96 and 4 at 2.97 Å)", "Zn": "8 Ti at 2.72 Å and 4 Zn at 2.97 Å"}, "shortest_distances_of_other_pairs_Å": {"Fe–Zn": 3.15}, "lowest_mixture_of_other_formulas": [{"formula": "TiFe", "space_group": "Pm-3m", "share_of_atoms": 0.8, "formation_energy_eV_per_atom": -0.228, "structure_is_from": "the Materials Project"}, {"formula": "TiZn", "space_group": "P4/mmm", "share_of_atoms": 0.2, "formation_energy_eV_per_atom": -0.263, "structure_is_by_analogy": true}], "energy_above_that_mixture_meV_per_atom": 17}, "notes_on_the_results": {"notes": ["Against the structure on which the magnetic orders were first compared, the lowest one's relaxation strains the crystal by up to 1.7% and shifts atoms by up to 0.08 Å."]}, "run_times": {"relaxation_and_ground_state": ["The learned potential PET-OMat, first guess at the structure, which DFT may not use (10 atoms): 14 s on 4 vCPUs (AMD EPYC).", "r²SCAN single point, 2 runs (10 atoms, spin-polarised): 38 s (256 k-points, light settings) and 54 s (64 k-points) on 4 vCPUs.", "r²SCAN relaxation, 9 runs: from 7 s (10 atoms, 676 k-points, 4 steps) to 2.2 min (20 atoms, 144 k-points, spin-polarised, 8 steps) on 16 vCPUs, summing to 8.6 min.", "r²SCAN relaxation (10 atoms, 288 k-points, 6 steps): 32 s on 4 vCPUs (Intel Xeon).", "r²SCAN single point, 53 runs: from 6 s (10 atoms, 256 k-points, light settings) to 2.0 min (10 atoms, 676 k-points, spin-polarised) on 4 vCPUs, summing to 32 min.", "r²SCAN single point, 13 runs (spin-polarised): from 7 s to 95 s (both of those: 20 atoms, 128 k-points, light settings) on 16 vCPUs, summing to 5.6 min.", "r²SCAN single point with band energies (10 atoms, 676 k-points, bands at 169 k-points, spin-polarised): 35 s on 16 vCPUs (Intel Xeon).", "Together these used 6.2 vCPU-hours."]}}